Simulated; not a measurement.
{"formula": "CrMo2Te6", "space_group": "C2/m", "property": "one free layer's structure and bands, and the energy to peel it off the crystal", "method": {"name": "r²SCAN+rVV10", "program": "dft", "known_error": "Layers with moments or a Hubbard U are all but untested against measurement, and in our tests of r²SCAN+rVV10 on others its exfoliation energies lay within the wide scatter of measurements for three crystals and 35% under the one measurement for a fourth, and of gapless layers only graphene has been compared, whose work function it put 0.3 eV too low."}, "notes": ["Energies are for each Å² that the layer has in the crystal.", "The layer's values leave out spin–orbit coupling.", "The free layer keeps the order of spins that it has within the crystal, and no other was tried.", "r²SCAN can give a metal moments that the real one lacks, so the layer's may be false, and so may the bands that it has with them.", "The shortest contact between the crystal's layers is Te–Te.", "The layer was relaxed with about 14 Å of vacuum between its images, keeping its symmetry, and wasn't tested for distortions or unstable vibrations. Its cell is converged to about 0.3% by its stress, with any steps made between relaxations in fixed cells.", "The space group and the ground state are the bulk crystal's, as are the sizes of the errors in the later notes, though their warnings about the method hold for the layer too.", "The remaining notes are on the crystal's structure and ground state.", "r²SCAN+rVV10 can give a metal moments that are too large, or that the real one lacks, and can choose the wrong order."], "caution": "Some of these results are doubtful; see the notes after them.", "values": {"exfoliation_energy_meV_per_Å2": 22.2, "exfoliation_energy_meV_per_atom": 87, "exfoliation_energy_without_relaxing_the_layer_meV_per_Å2": 28.5, "layer_band_gap_eV": 0.0, "layer_states_at_fermi_level_per_eV_per_atom": 0.24, "layer_work_function_eV": 4.96, "layer_magnetic_order": "antiferromagnetic", "layer_thickness_between_outermost_nuclei_Å": 4.09, "layer_strain_when_freed_percent": {"least": -4.7, "greatest": -1.3}, "layer_spacing_in_the_crystal_Å": 6.49, "shortest_contact_between_layers_Å": 3.74}, "structure": {"free_layer": {"layer_group_in_its_standard_setting": "c2/m11", "cell": {"a": 6.753, "b": 10.031, "gamma": 99.69}, "columns": ["element", "x", "y", "height_Å", "moment_within_its_sphere_μB"], "atoms": [["Cr", 0.0, 0.0, 0.0, 2.95], ["Cr", 0.5, 0.0, 0.0, -2.95], ["Mo", 0.3453, 0.3814, -0.088, -0.02], ["Mo", 0.8453, 0.3814, -0.088, 0.02], ["Mo", 0.1547, 0.6186, 0.088, 0.02], ["Mo", 0.6547, 0.6186, 0.088, -0.02], ["Te", 0.1128, 0.451, -2.047, 0.0], ["Te", 0.6128, 0.451, -2.047, 0.0], ["Te", 0.2833, 0.1335, -1.649, 0.0], ["Te", 0.7833, 0.1335, -1.649, 0.0], ["Te", 0.4435, 0.774, -1.556, 0.05], ["Te", 0.9435, 0.774, -1.556, -0.05], ["Te", 0.0565, 0.226, 1.556, -0.05], ["Te", 0.5565, 0.226, 1.556, 0.05], ["Te", 0.2167, 0.8665, 1.649, 0.0], ["Te", 0.7167, 0.8665, 1.649, 0.0], ["Te", 0.3872, 0.549, 2.047, 0.0], ["Te", 0.8872, 0.549, 2.047, 0.0]], "relaxed_in": "r²SCAN+rVV10"}, "bulk_crystal": {"cell": {"a": 14.702, "b": 3.544, "c": 9.223, "beta": 106.63}, "sites": [["Cr", "2a", 0, 0, 0], ["Mo", "4i", 0.3024, 0, 0.6213], ["Te", "4i", 0.0439, 0, 0.3048], ["Te", "4i", 0.3277, 0, 0.3434], ["Te", "4i", 0.3553, 0, 0.9452]], "relaxed_in": "r²SCAN+rVV10", "starting_structure": "a calculated one from the Alexandria database"}}, "ground_state": {"method": "r²SCAN+rVV10", "program": "dft", "energy_above_hull_meV_per_atom": 37, "magnetic_order": "antiferromagnetic"}, "notes_on_the_results": {"notes": ["The cell given is the layer's magnetic one, with 2 times the area of its chemical cell.", "The layer's energy falls unusually far as it relaxes. That may mean that its electrons have settled in another state than the crystal's, and then its values are false."]}, "run_times": {"this_property": ["r²SCAN+rVV10 single point, 13 runs (18 atoms, spin-polarised): from 39 s (48 k-points, cell with vacuum) to 3.2 min (480 k-points) on 16 vCPUs, summing to 22 min.", "r²SCAN+rVV10 relaxation in a fixed cell, 7 runs (18 atoms, 48 k-points, spin-polarised, cell with vacuum): from 29 s (4 steps) to 66 s (6 steps) on 16 vCPUs (AMD EPYC), summing to 5.7 min.", "r²SCAN+rVV10 single point with band energies (18 atoms, 48 k-points, bands at 128 k-points, spin-polarised, cell with vacuum): 2.5 min on 16 vCPUs (AMD EPYC).", "Together these used 8.2 vCPU-hours."]}}